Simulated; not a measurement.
{"formula": "La9Al3O2", "space_group": "P-3m1", "property": "relaxed structure and formation energy", "method": {"name": "r²SCAN", "program": "dft", "known_error": "On alloys and other crystals with few anions or none in our tests, it missed measured formation enthalpies by 0.05 eV per atom and volumes by 1.5% on average. Its competing phases and elements may have used one too. Put on one zero, their energies agreed within 0.13 meV per atom in nine of ten, but about one magnetic run in fifty ended in another state."}, "notes": ["A learned potential took the relaxation's first steps, and DFT finished it. No distortion of lower symmetry was looked for, except any that an order of spins or orbitals brings, so the crystal may be unstable against one.", "The hull is built from a list of measured and predicted phases of these elements, in the same method. Most of those were relaxed by a learned potential and then loosely by DFT, which in a few left the potential's cell as it was.", "The states at the Fermi level are averaged over about 0.1 eV.", "A label such as La1 counts that element's sites, in the structure's order.", "The formation energy is relative to double hcp La, fcc Al and O₂ molecules.", "Our list of phases has no other structure of this formula, so none was compared."], "values": {"formation_energy_eV_per_atom": -1.039, "energy_above_hull_meV_per_atom": 78, "cohesive_energy_eV_per_atom": 4.74, "band_gap_eV": 0.0, "states_at_fermi_level_per_eV_per_atom": 0.66, "unenhanced_sommerfeld_coefficient_mJ_per_K2_per_mol_of_atoms": 1.56, "density_g_per_cm3": 5.85, "volume_Å3_per_atom": 27.63, "magnetic_order": "none", "dimensions_of_bonding": 3, "is_polar": false, "nearest_neighbours_Å": {"La–O": 2.5, "La–Al": 3.56}, "neighbours": {"La1": "2 O at 2.50 Å (180° apart), 8 La (4 at 3.56 and 4 at 3.57 Å) and 4 Al (2 at 3.57 and 2 at 3.58 Å)", "La2": "1 O at 2.54 Å, 8 La at 3.54 to 3.60 Å and 4 Al (1 at 3.56, 2 at 3.57 and 1 at 3.58 Å)", "Al1": "12 La (6 at 3.57 and 6 at 3.58 Å) [cuboctahedron]", "Al2": "12 La (3 at 3.56, 6 at 3.57 and 3 at 3.58 Å) [cuboctahedron]", "O": "6 La (3 at 2.50 and 3 at 2.54 Å) [OLa₆ octahedron]"}, "lowest_mixture_of_other_formulas": [{"formula": "La3AlO", "space_group": "Pm-3m", "share_of_atoms": 0.714, "formation_energy_eV_per_atom": -1.459, "structure_is_from": "the Materials Project"}, {"formula": "La3Al", "space_group": "P6_3/mmc", "share_of_atoms": 0.286, "formation_energy_eV_per_atom": -0.259, "structure_is_from": "the Materials Project"}], "energy_above_that_mixture_meV_per_atom": 78}, "structure": {"cell": {"a": 7.141, "c": 8.758}, "sites": [["La", "3e", 0.5, 0, 0], ["La", "6i", 0.1682, 0.8318, 0.3327], ["Al", "1a", 0, 0, 0], ["Al", "2d", "1/3", "2/3", 0.6661], ["O", "2d", "1/3", "2/3", 0.1607]], "relaxed_in": "r²SCAN", "before_relaxation": {"source": "a guess, made by putting other elements into a known structure and scaling its cell", "space_group": "P-3m1", "cell": {"a": 7.108, "c": 8.716}, "sites": [["La", "3e", 0.5, 0, 0], ["La", "6i", 0.1673, 0.8327, 0.3326], ["Al", "1a", 0, 0, 0], ["Al", "2d", "1/3", "2/3", 0.6659], ["O", "2d", "1/3", "2/3", 0.1617]]}}, "notes_on_the_results": {"notes": ["No lower state came from starting with parallel or opposed spins."]}, "run_times": {"relaxation_and_ground_state": ["The learned potential PET-MAD, first guess at the structure, which DFT may not use (14 atoms): 13 s on 4 vCPUs (Intel Xeon).", "r²SCAN single point, 7 runs (14 atoms): from 11 s (100 k-points, light settings) to 66 s (100 k-points, spin-polarised, light settings) on 4 vCPUs (AMD EPYC), summing to 3.7 min.", "r²SCAN single point, 5 runs: from 11 s (14 atoms, 288 k-points) to 66 s (14 atoms, 100 k-points, spin-polarised, light settings) on 16 vCPUs (AMD EPYC), summing to 2.5 min.", "r²SCAN relaxation (14 atoms, 135 k-points, 5 steps): 16 s on 16 vCPUs (AMD EPYC).", "r²SCAN single point with band energies (14 atoms, 144 k-points, bands at 74 k-points): 16 s on 16 vCPUs (AMD EPYC).", "Together these used 63 vCPU-minutes."]}}